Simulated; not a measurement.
{"formula": "Zr2(AsO4)2(SO4)", "space_group": "Cc", "property": "Pockels effect", "method": {"name": "r²SCAN perturbation theory for χ⁽²⁾, the Raman tensors, the Born charges and the vibrations at Γ, in a clamped cell at 0 K and at low optical frequency", "program": "The DFT code, with our own scripts for combining those by Veithen, Gonze and Ghosez's formula", "known_error": "In our tests on ten bulk crystals with gaps over 1.5 eV in r²SCAN, a main entry was typically 16% from the measured one and 0.6 to 1.3 times it, but three or four times off against films of AlN and GaN, and other entries were rougher."}, "notes": ["r is in Voigt's notation, with x along a, y along b and z normal to both. Symmetry gives the entries that aren't listed, and all change sign in the inverted crystal.", "Each largest value is over all polarisations of the light and directions of the field. The field's sense, which isn't given, is the one that makes r positive, and its parts' signs follow that.", "A field E changes the refractive index n by −n³rE/2.", "The electrons' and the ions' parts are given for the six largest entries only.", "The remaining notes are on the crystal's structure and ground state.", "The gap in r²SCAN is typically 20 to 30% too narrow, by our tests."], "caution": "Some of these results are doubtful; see the notes after them.", "structure": {"cell": {"a": 15.837, "b": 9.092, "c": 9.525, "beta": 124.76}, "sites": [["Zr", "4a", 0, 0.2485, 0], ["Zr", "4a", 0.2227, 0.2493, 0.6481], ["As", "4a", 0.1065, 0.032, 0.8182], ["As", "4a", 0.253, 0.3945, 0.3323], ["S", "4a", 0.4692, 0.1085, 0.8229], ["O", "4a", 0.0233, 0.0709, 0.1476], ["O", "4a", 0.0377, 0.1417, 0.8588], ["O", "4a", 0.0625, 0.3224, 0.4693], ["O", "4a", 0.1433, 0.3247, 0.1662], ["O", "4a", 0.1772, 0.1351, 0.7772], ["O", "4a", 0.1857, 0.0751, 0.486], ["O", "4a", 0.2591, 0.3742, 0.5121], ["O", "4a", 0.2568, 0.4256, 0.8017], ["O", "4a", 0.3484, 0.3028, 0.3446], ["O", "4a", 0.3789, 0.1775, 0.8056], ["O", "4a", 0.4684, 0.0496, 0.3555], ["O", "4a", 0.4634, 0.1274, 0.6647]], "relaxed_in": "r²SCAN", "starting_structure": "a guess, made by putting other elements into another crystal's structure, and relaxing or resizing it with learned potentials"}, "values": {"largest_r_pm_per_V": 1.35, "largest_n3r_pm_per_V": 6.63, "largest_n3r_over_the_permittivity_along_the_field_pm_per_V": 0.74, "of_the_largest_r": {"light_polarised": "at θ = 61° from z and φ = 180° from x", "field": "at θ = 36° from z and φ = 180° from x", "electrons_part_pm_per_V": -0.03, "ions_part_pm_per_V": 1.39, "clamped_permittivity_along_the_field": 8.95, "vibrations_that_give_most": [{"frequency_cm-1": 206, "part_pm_per_V": 0.58, "kinetic_energy": "71% on O and 22% on Zr"}]}, "r_pm_per_V": {"r11": 0.84, "r31": 0.74, "r53": 0.71, "r13": -0.68, "r62": 0.54, "r42": 0.46, "r21": -0.43, "r23": 0.26, "r33": 0.13, "r51": 0.02}, "electrons_parts_pm_per_V": {"r11": 0.13, "r31": 0.07, "r53": 0.06, "r13": 0.12, "r62": -0.02, "r42": -0.03}, "ions_parts_pm_per_V": {"r11": 0.71, "r31": 0.67, "r53": 0.65, "r13": -0.8, "r62": 0.56, "r42": 0.49}, "refractive_indices_for_light_polarised": {"at θ = 16° from z and φ = 0° from x": 1.669, "along b": 1.7, "at θ = 74° from z and φ = 180° from x": 1.701}}, "ground_state": {"method": "r²SCAN", "program": "dft", "energy_above_hull_meV_per_atom": 0, "magnetic_order": "none"}, "notes_on_the_results": {"notes": ["The electrons' response keeps r²SCAN's own gap, which is about 5.2 eV on its k-mesh, though a mesh can miss the band edges. The cell is clamped, as above its acoustic resonances, so the part that a piezoelectric strain adds is left out.", "With the force constants stiffer by an assumed error of 0.06 eV/Å², the largest r would be about 1.26 pm/V. With them as much softer, it could change far more.", "The product n³r is largest for about the same light and field as r.", "The ratio of n³r to the clamped permittivity along the field is largest for about the same light and field as r."]}, "run_times": {"this_property": ["r²SCAN DFPT Raman tensors and χ⁽²⁾ with their ground state (34 atoms, 2×2×2 k-mesh, further k-points of its own for the field's response): 95 s on 16 vCPUs (AMD EPYC).", "r²SCAN DFPT Γ-point phonons, permittivity and Born charges with their ground state (34 atoms, 16 k-points, further k-points of its own for the field's response): 4.5 min on 16 vCPUs (Intel Xeon).", "Together these used 98 vCPU-minutes."]}}